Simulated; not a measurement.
{"step": "SiF3CH3* → SiF2CH3* + F*", "face": "hexagonal MoSi₂(10-11)", "about": "Part of a network of reactions for the thermal atomic layer deposition of MoSi2 on itself. The slab was cut from the crystal at rev-vdW-DF2's lattice (a = 4.612, c = 6.600 Å), and is 6.8 Å thick, with its lowest 45% of atoms held and Si outermost. In rev-vdW-DF2 it had the lowest surface energy, by only 0.7%, of 24 endings of 6 low-index faces that aren't polar, each in its smallest cell, at chemical potentials midway between those of the film's equilibria with its two neighbouring solids. In rev-vdW-DF2's tests of this slab with Cl, CO and an adatom, a finer k-mesh than the energies' moved an energy of adsorption by up to 0.02 eV (1.5%), a wider cell (where the site was the same) by 0.02 eV (1.3%), and more held layers by 0.03 eV (2.0%), where the percentages are of those energies' mean size. The solid MoSi2 of a cycle's reactions is the usual form, against which this one's static energy is +0.028 eV an atom in rev-vdW-DF2. The film is taken to be this form of the crystal, though it may grow in another, or be amorphous.", "method": "Plane-wave PAW DFT in our DFT code. rev-vdW-DF2 made the structures and vibrations, from starts that learned potentials proposed, and r²SCAN+rVV10, optB88-vdW and RPBE are single points on those structures. optB88-vdW is close kin to rev-vdW-DF2, so their agreement shows little, and RPBE has no dispersion, so it binds large fragments too weakly. A star marks what is adsorbed. Each fragment is alone in its cell on a clean face, where a film that grows is crowded and rough. Energies are electronic, with no zero-point energy unless they say so. The slab is Mo18Si42, with its lowest 27 atoms held, in a cell of 1.07 nm² by 25 Å, with a dipole correction. Its k-mesh is 2×2 shifted for structures and 3×3 for energies, which are extrapolated from a Gaussian smearing of 0.2 eV. Each energy had a search for lower electronic states. rev-vdW-DF2's also tested for a magnet, and the other methods have spin only where it found one. Wavenumbers are with the slab held still, so by the reduced mass the stretch of a bond to one of its atoms is too low, by up to about half where that atom is much the lighter. Reactants and products are each at their lowest found, and apart, from runs that aren't among those timed here. For a metal complex that any cycle doses, a whole silane, H2, O2, O3 and N2O, that is only among the forms in which it lands from the gas. Free molecules and solids were relaxed in rev-vdW-DF2 too, in cells and meshes of their own, and each method has one cutoff for them and the slab. Atoms count as bonded within 1.22 times the sum of their covalent radii plus 0.1 Å, and hollows of different stacking aren't told apart.", "search": "The learned potential PET-MAD began 18 scans and 40 guesses with the bonds half made, and refined the lowest, which it also tried at 24 other places. Another learned potential climbed from 32 copies of the lowest tops. DFT tried 4 of the lowest paths, and a lower one may exist. Moves between sites and conformers are taken to be faster than the step. One calculator jumped between all these structures, which is the likely cause of any warning on its trajectory's energy.", "known_errors": ["Against 15 barriers of small molecules on Ru, Rh, Ir and NiAl, derived from measurements (three are those of functionals that match molecular beams, one of them RPBE), the mean absolute error was 0.41 eV (46% of the mean size) in rev-vdW-DF2, 0.50 (55%) in r²SCAN+rVV10, 0.35 (39%) in optB88-vdW and 0.16 (18%) in RPBE. On average rev-vdW-DF2 put the 7 from the gas 0.56 eV (77%) too low, the 5 splittings on the surface 0.29 eV (31%) too low and the 3 recombinations 0.28 eV (22%) too high. In rev-vdW-DF2, 29 differences between them of over 0.2 eV (0.87 on average) were 58% off, and 86% had the right sign. So rev-vdW-DF2 missed our pass mark (0.2 eV and 25%, with differences under 50% off and 85% right in sign). RPBE met it. Trends between faces are barely tested. No measured case had a halogen, a precursor or a large ligand, or was on Mo or a silicide.", "A random 162 steps were searched again on PET-MAD alone, about three times as hard and from another seed. In rev-vdW-DF2 its top was over 0.1 eV lower (about 14% of a typical barrier) in 24, and that much higher in 11. Only 10 of the lower ones were converged saddles that lead to the products, and those were at most 0.5 eV lower.", "As a test of the program alone, VASP made r²SCAN+rVV10 single points on the same structures for 1099 steps of smaller fragments without spin. Its barriers differed from our DFT code's by a mean 0.004 eV (0.6% of their mean size), and by at most 0.03."], "outcome": "The top is a saddle that was converged on DFT's forces, with a negative curvature along its mode. DFT relaxations from its two sides gave the structures before and after it. Those could stop at 0.05 eV/Å, so either may be a shelf and no true minimum.", "top_above_the_reactants_eV": {"rev-vdW-DF2": 1.14, "r²SCAN+rVV10": 1.15, "optB88-vdW": 1.19, "RPBE": 1.43, "range": "0.29 eV, 24% of their mean size (0.05 eV without RPBE)"}, "top_above_the_free_molecule_eV": {"rev-vdW-DF2": 0.82, "r²SCAN+rVV10": 0.81, "optB88-vdW": 0.78, "RPBE": 1.52, "range": "0.74 eV, 75% of their mean size (0.04 eV without RPBE)", "signs": "agree"}, "reaction_energy_eV": {"rev-vdW-DF2": 0.07, "r²SCAN+rVV10": 0.02, "optB88-vdW": 0.1, "RPBE": 0.25, "range": "0.23 eV, 209% of their mean size (0.08 eV without RPBE)", "signs": "too near zero to tell"}, "rates": {"about": "By transition-state theory, at kT/h over the highest in free energy of the top and the two sides, with no tunnelling, diffusion or count of equivalent paths. Where two fragments meet, a constant is per site, and is to be multiplied by both coverages. The adsorbate's atoms vibrate harmonically on a rigid slab, with imaginary modes and those under 50 cm⁻¹ raised to that, which understates the entropy of what is loosely bound.", "°C": [200, 300, 400], "forward": {"rev-vdW-DF2_zero_point_change_to_the_top_eV": -0.03, "rev-vdW-DF2_prefactor_over_the_top_at_300_°C_per_s": "2.6e+11", "log10_rate_constant_per_s": {"rev-vdW-DF2": [-0.4, 1.7, 3.1], "r²SCAN+rVV10": [-0.5, 1.6, 3.0], "optB88-vdW": [-0.9, 1.2, 2.8], "RPBE": [-3.6, -0.9, 0.9], "range": [3.2, 2.6, 2.2], "range_without_RPBE": [0.5, 0.5, 0.3]}}, "backward": {"rev-vdW-DF2_zero_point_change_to_the_top_eV": 0.0, "rev-vdW-DF2_prefactor_over_the_top_at_300_°C_per_s": "1.4e+12", "log10_rate_constant_per_s": {"rev-vdW-DF2": [0.8, 2.8, 4.2], "r²SCAN+rVV10": [0.1, 2.2, 3.7], "optB88-vdW": [0.6, 2.6, 4.1], "RPBE": [-0.4, 1.8, 3.3], "range": [1.2, 1.0, 0.9], "range_without_RPBE": [0.7, 0.6, 0.5]}}, "from_the_gas": {"about": "Of an ideal gas that is trapped at every collision, and then either leaves or takes this step, on 15 sites a nm².", "collisions_per_site_and_s_at_10_Pa": [8100.0, 7300.0, 6800.0], "log10_chance_per_collision": {"rev-vdW-DF2": [-13.1, -11.4, -10.2], "r²SCAN+rVV10": [-12.9, -11.2, -10.0], "optB88-vdW": [-12.6, -11.0, -9.8], "RPBE": [-20.5, -17.5, -15.4], "range": [7.9, 6.5, 5.6], "range_without_RPBE": [0.5, 0.4, 0.4]}}}, "in_rev-vdW-DF2": {"apart": {"SiF3CH3*": "no bond to the slab", "SiF2CH3*": "Si to 1 Si", "F*": "F to 1 Si"}, "along_the_path": {"before": {"eV_against_the_top_on_the_structures_mesh": -1.13, "parting_Si5–F8_Å": 1.59, "bonded": "no bond to the slab"}, "top": {"eV_against_the_top_on_the_structures_mesh": 0.0, "parting_Si5–F8_Å": 1.85, "bonded": "Si to 1 Si; F to 1 Si"}, "after": {"eV_against_the_top_on_the_structures_mesh": -1.04, "parting_Si5–F8_Å": 3.43, "bonded": "Si to 1 Si; F to 1 Si"}}, "at_the_top": {"bonds_to_the_slab_Å": {"Si5–Si(s)": [2.8], "F8–Si(s)": [1.85]}, "own_bonds_Å": {"C1–H2": 1.1, "C1–H3": 1.1, "C1–H4": 1.1, "C1–Si5": 1.87, "Si5–F6": 1.61, "Si5–F7": 1.6, "Si5–F8": 1.85}, "bader_charge_e": -0.36, "bader_charges_e": {"C1": -0.7, "H2": 0.03, "H3": 0.04, "H4": 0.04, "Si5": 2.83, "F6": -0.84, "F7": -0.84, "F8": -0.91}, "work_function_eV": {"clean": 5.07, "with_it": 5.15}, "largest_move_of_a_slab_atom_Å": 0.09, "wavenumbers_cm-1": "140i 22 50 77 83 151 189 211 254 270 297 348 449 667 777 788 806 908 1220 1383 1394 2944 3032 3053", "structure_Å": "C1 0.00 0.00 2.86; H2 -0.24 -1.07 2.83; H3 0.84 0.20 2.18; H4 0.28 0.30 3.88; Si5 -1.51 1.00 2.39; F6 -1.14 2.39 3.10; F7 -2.80 0.37 3.10; F8 -2.51 2.06 1.25; Si(s) -1.71 -0.46 0.00; Si(s) -2.90 1.94 -0.56"}}, "notes": ["SiF3CH3* is taken as it lands from the gas, with no full bond from its Si to the slab. A form with one may be much lower, and may be the one in which it lands on another face."], "run_times": ["a search for a fragment's poses with the learned potential PET-MAD (68 atoms): 772 s on 16 vCPUs (Intel Xeon).", "a search for a step's saddles with the learned potential PET-MAD (68 atoms): 874 s on 16 vCPUs (AMD EPYC).", "rev-vdW-DF2 search for a saddle and its ends in our DFT code, with the learned potential PET-MAD choosing the steps, 2 runs (68 atoms): 450 to 925 s each on 16 vCPUs (AMD EPYC, Intel Xeon).", "rev-vdW-DF2 relaxation of a slab in our DFT code (60 atoms): 35 s on 16 vCPUs (Intel Xeon).", "rev-vdW-DF2 single point on a slab in our DFT code, with a search for lower electronic states, 3 runs (60 to 68 atoms): 21 to 227 s each on 16 vCPUs (AMD EPYC, Intel Xeon).", "r²SCAN+rVV10 single point on a slab in our DFT code, with a search for lower electronic states, 2 runs (60 to 68 atoms): 94 to 140 s each on 16 vCPUs (Intel Xeon).", "optB88-vdW single point on a slab in our DFT code, with a search for lower electronic states, 2 runs (60 to 68 atoms): 38 to 39 s each on 16 vCPUs (Intel Xeon).", "RPBE single point on a slab in our DFT code, with a search for lower electronic states, 2 runs (60 to 68 atoms): 33 to 42 s each on 16 vCPUs (Intel Xeon).", "searches for saddles and their ends with a learned potential, and not DFT (68 atoms): 29 s on one shared H100.", "rev-vdW-DF2 force constants of an adsorbate by finite differences in our DFT code, 2 runs (68 atoms): 251 to 448 s each on 16 vCPUs (AMD EPYC, Intel Xeon)."]}